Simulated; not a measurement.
{"material": "amorphous SiO₂/largely crystalline HfO₂ with an oxide layer of 75% Ag and 25% Sr", "family": "dipole layers between amorphous silica and largely crystalline hafnia", "design": {"dopant": "Ag", "codopant": "Sr", "share": 25}, "added_cations_1e14_per_cm2": {"Ag": 5.44, "Sr": 1.81}, "method": "Learned potentials made this structure. NEP89 quenched the two films, and PET-MAD relaxed them, and then, with every mass set to 25 u, melted the middle of the stack at 5000 K, held it at 3200 K for 4.5 ps, cooled it to 1400 K in 9 ps and then to 100 K, and relaxed it. r²SCAN at 500 eV (PAW, Γ point, dipole correction) then relaxed it for up to 12 steps, towards 0.12 eV/Å. Atoms tagged 0 stayed where the potentials put them, and those tagged 2 moved as one body. The undoped stacks' and crystalline oxides' values were calculated beforehand in the DFT code, with the same PAW files. A threshold shift is the vacuum step of a blank, which is the same stack with a layer of HfO₂, less this stack's.", "check_against_measurements": "This method missed its check: for six elements, differences between mean shifts were 0.32 V off, where 0.25 was allowed and predicting no change gives 0.44. That supports a large change's direction, and not its size. The other quantities are unchecked. No measured shift was compared for Ag. Measured with Sr alone, in other stacks: the most negative of five caps of unknown dose (Kirsch et al., Applied Physics Letters, 2008), whose shifts were 0.25 to 0.6 V in size (Sivasubramani et al., VLSI Symposium 2007).", "limits": "There is no silicon channel, gate metal or fixed charge, and the layer was put at the interface by hand. The potentials have no explicit long-range electrostatics. PET-MAD's energies favour large dipoles more than r²SCAN's do, so it probably exaggerates differences between layers. The slab's free faces can set its gap. The melt's height is fixed by an assumed volume for each oxide, which the added thickness mostly repeats.", "note": "This is one small glass. Its step scatters from glass to glass by 0.6 to 1.2 V, depending on the layer, so only the mean of many is a prediction. A state's shares are as the DFT code divides it among the atoms, and another division would give other shares.", "zero_of_the_shifts": "The blank only adds HfO₂ to HfO₂, which should shift nothing, yet its vacuum step lies 0.26 ± 0.05 V from that of the stack with no layer, for an unknown cause. So the zero of these shifts is unsure by about that much, and those from the blank were mostly more negative than the measured ones.", "threshold_shift_of_all_cells_V": {"mean": -1.051, "standard_error": 0.075, "cells": 123, "mean_from_the_stack_with_no_layer": -0.787}, "r2SCAN": {"vacuum_step_hafnia_less_silica_eV": 0.194, "slab_gap_eV": 2.328, "highest_filled_state_shares": {"O": 0.31, "Si": 0.01, "Hf": 0.02, "Ag": 0.65, "Sr": 0.01}, "lowest_empty_state_shares": {"O": 0.51, "Si": 0.11, "Hf": 0.0, "Ag": 0.37, "Sr": 0.0}, "threshold_shift_V": -1.985, "largest_force_left_eV_per_angstrom": 0.111, "dopants": {"Ag": {"effective_coordination_number": 2.83, "oxygen_bond_angstrom": 2.259, "share_of_its_oxygens_on_Si": 0.65, "share_of_its_oxygens_on_Hf": 0.41}, "Sr": {"effective_coordination_number": 5.5, "oxygen_bond_angstrom": 2.543, "share_of_its_oxygens_on_Si": 0.5, "share_of_its_oxygens_on_Hf": 0.67}}, "Si_O_Si_bridges": 44, "oxygens_on_one_Si": 8, "O_O_bonds": 0}, "structure_from_the_learned_potentials": {"cell_angstrom": [10.5, 10.5, 28.0], "elements": "O O Si O Si O Si O O O O Si O Si O O Si O O O O O O Si O O O O Si O O O Si Si Si O O Si O O Si O Si O O Si Si O O Si O Si Si O Si Si O O O O O O O O O O O Si O O Si Si Hf O O Hf O Hf Hf O O O O O O Hf O Hf O O O O O Hf Hf O Hf Hf O O Hf Hf O O Hf Hf Hf O O Hf O Hf O O O O O O Hf Hf O O O Hf O Hf O O O O O O O O O O O O Hf O O O Hf Hf O Ag O O O Sr Sr Ag O Ag Ag Ag Ag", "tags": "1110001100010010101011111100111101111010010011000101000010111001101101012222221122122222112122221221112112112121112222121212112111211111211211211111111111111", "positions_angstrom": [[6.982, 2.964, 10.401], [3.298, 5.853, 9.614], [0.528, 6.92, 11.044], [10.055, 2.446, 8.801], [4.059, 4.326, 5.851], [10.076, 6.903, 7.643], [3.273, 6.16, 11.23], [7.559, 1.257, 12.122], [9.13, 8.247, 5.764], [6.52, 6.773, 7.606], [8.006, 0.011, 5.696], [4.337, 8.831, 10.424], [5.602, 4.932, 5.785], [1.937, 6.441, 5.543], [1.079, 7.512, 9.596], [5.473, 0.71, 6.434], [8.286, 3.882, 14.04], [7.048, 4.171, 7.838], [9.549, 4.24, 13.046], [9.766, 10.467, 7.549], [9.128, 0.531, 10.155], [5.484, 8.067, 9.61], [3.354, 9.613, 9.378], [2.982, 0.68, 9.213], [4.907, 3.906, 9.363], [0.165, 7.968, 12.157], [3.003, 5.303, 5.005], [2.064, 6.485, 7.168], [9.035, 0.666, 11.796], [7.098, 5.485, 10.125], [2.126, 3.508, 9.112], [4.333, 5.311, 12.003], [3.913, 1.186, 6.278], [8.102, 6.603, 10.8], [6.483, 4.159, 9.433], [5.011, 9.97, 11.419], [1.693, 5.926, 11.611], [9.46, 9.825, 6.059], [7.768, 7.053, 12.269], [7.665, 1.368, 7.891], [1.809, 9.397, 5.8], [8.052, 7.799, 9.64], [6.841, 5.403, 6.782], [6.835, 9.361, 7.81], [9.084, 9.998, 12.923], [0.962, 2.578, 9.713], [6.793, 7.977, 8.665], [0.389, 10.054, 5.275], [3.007, 0.001, 5.568], [4.214, 0.914, 11.744], [3.948, 2.685, 5.559], [3.45, 4.432, 8.907], [1.074, 7.456, 8.004], [0.328, 6.162, 5.238], [9.141, 1.09, 8.565], [9.542, 6.713, 6.116], [2.98, 0.652, 12.677], [3.537, 4.511, 7.332], [3.932, 1.477, 10.239], [5.184, 2.052, 12.371], [9.66, 6.044, 10.643], [3.166, 1.264, 7.723], [1.465, 8.93, 7.363], [0.544, 3.322, 11.055], [3.526, 7.79, 11.33], [2.218, 7.992, 5.038], [10.104, 1.655, 12.613], [6.661, 2.578, 11.958], [8.254, 5.712, 6.003], [1.464, 1.034, 9.698], [6.946, 0.243, 6.94], [0.269, 3.215, 12.662], [9.837, 8.682, 22.558], [2.833, 2.184, 20.989], [8.082, 4.588, 22.984], [8.085, 0.774, 21.469], [9.831, 2.186, 20.986], [4.584, 0.774, 21.472], [4.705, 4.808, 17.387], [6.239, 0.516, 17.374], [2.833, 7.432, 20.972], [1.085, 9.826, 22.99], [10.196, 9.155, 17.634], [8.088, 9.83, 22.99], [9.835, 4.905, 21.17], [6.335, 8.683, 22.562], [6.333, 10.159, 21.18], [1.086, 6.02, 21.452], [6.288, 6.206, 17.221], [8.522, 2.452, 14.731], [4.581, 9.83, 22.995], [3.432, 9.69, 15.723], [9.84, 7.432, 20.97], [2.835, 3.438, 22.57], [6.334, 3.441, 22.565], [8.082, 2.144, 22.941], [2.7, 2.227, 18.876], [9.833, 3.438, 22.568], [9.836, 10.159, 21.174], [8.07, 1.155, 19.232], [4.253, 10.191, 17.441], [8.042, 5.048, 17.228], [4.586, 2.142, 22.946], [4.142, 3.898, 15.777], [6.355, 7.352, 18.896], [1.085, 0.773, 21.468], [10.017, 2.205, 18.717], [1.066, 6.675, 19.265], [1.085, 7.384, 22.928], [9.743, 7.524, 18.722], [1.085, 4.582, 22.986], [9.444, 0.709, 14.718], [2.439, 9.107, 18.056], [7.879, 8.69, 18.702], [6.335, 4.906, 21.164], [8.088, 7.39, 22.923], [6.33, 2.185, 20.985], [2.836, 4.902, 21.172], [2.986, 7.356, 18.816], [8.085, 6.023, 21.45], [4.841, 8.567, 18.502], [4.586, 4.587, 22.986], [8.084, 6.184, 19.287], [2.834, 8.681, 22.56], [1.201, 3.325, 18.251], [8.276, 10.252, 17.484], [1.08, 2.139, 22.943], [4.658, 6.149, 19.376], [1.024, 7.727, 15.25], [1.44, 3.339, 13.687], [6.337, 7.435, 20.971], [7.007, 3.753, 13.007], [6.54, 3.595, 17.539], [1.091, 1.014, 19.411], [9.53, 1.248, 16.988], [9.456, 6.508, 17.043], [4.588, 7.389, 22.923], [3.076, 1.305, 17.197], [6.166, 2.063, 18.782], [2.835, 10.157, 21.176], [9.093, 3.858, 18.33], [4.53, 0.885, 19.346], [4.585, 6.021, 21.451], [1.468, 9.294, 16.244], [8.123, 5.027, 15.151], [4.386, 4.681, 13.922], [0.823, 0.32, 15.098], [3.128, 6.135, 17.27], [4.376, 3.413, 18.801], [2.904, 1.85, 14.822], [9.284, 7.442, 14.242], [9.544, 4.713, 8.737], [8.356, 9.769, 15.539], [0.918, 5.212, 17.124], [1.571, 9.512, 12.638], [6.89, 9.08, 12.38], [2.135, 5.93, 14.71]]}, "structure_after_r2SCAN": {"cell_angstrom": [10.5, 10.5, 28.0], "elements": "O O Si O Si O Si O O O O Si O Si O O Si O O O O O O Si O O O O Si O O O Si Si Si O O Si O O Si O Si O O Si Si O O Si O Si Si O Si Si O O O O O O O O O O O Si O O Si Si Hf O O Hf O Hf Hf O O O O O O Hf O Hf O O O O O Hf Hf O Hf Hf O O Hf Hf O O Hf Hf Hf O O Hf O Hf O O O O O O Hf Hf O O O Hf O Hf O O O O O O O O O O O O Hf O O O Hf Hf O Ag O O O Sr Sr Ag O Ag Ag Ag Ag", "tags": "1110001100010010101011111100111101111010010011000101000010111001101101012222221122122222112122221221112112112121112222121212112111211111211211211111111111111", "positions_angstrom": [[6.973, 2.911, 10.334], [3.287, 5.837, 9.596], [0.495, 6.865, 11.02], [10.055, 2.446, 8.801], [4.059, 4.326, 5.851], [10.076, 6.903, 7.643], [3.256, 6.123, 11.219], [7.549, 1.175, 12.004], [9.13, 8.247, 5.764], [6.52, 6.773, 7.606], [8.006, 0.011, 5.696], [4.325, 8.784, 10.406], [5.602, 4.932, 5.785], [1.937, 6.441, 5.543], [1.069, 7.494, 9.594], [5.473, 0.71, 6.434], [8.262, 3.632, 13.973], [7.048, 4.171, 7.838], [9.517, 4.044, 12.986], [9.766, 10.467, 7.549], [9.134, 0.462, 10.096], [5.467, 8.033, 9.58], [3.343, 9.566, 9.353], [2.978, 0.633, 9.191], [4.891, 3.876, 9.352], [0.093, 7.875, 12.144], [3.003, 5.303, 5.005], [2.064, 6.485, 7.168], [9.009, 0.546, 11.735], [7.077, 5.458, 10.102], [2.109, 3.494, 9.076], [4.283, 5.247, 11.995], [3.913, 1.186, 6.278], [8.085, 6.56, 10.792], [6.466, 4.135, 9.42], [5.014, 9.914, 11.385], [1.671, 5.875, 11.567], [9.46, 9.825, 6.059], [7.728, 6.938, 12.27], [7.665, 1.368, 7.891], [1.809, 9.397, 5.8], [8.039, 7.779, 9.652], [6.841, 5.403, 6.782], [6.835, 9.361, 7.81], [8.994, 9.848, 12.802], [0.975, 2.54, 9.689], [6.793, 7.977, 8.665], [0.389, 10.054, 5.275], [3.007, 0.001, 5.568], [4.209, 0.849, 11.684], [3.948, 2.685, 5.559], [3.441, 4.412, 8.905], [1.074, 7.456, 8.004], [0.328, 6.162, 5.238], [9.141, 1.09, 8.565], [9.542, 6.713, 6.116], [2.931, 0.584, 12.551], [3.537, 4.511, 7.332], [3.953, 1.43, 10.183], [5.175, 1.973, 12.314], [9.637, 5.983, 10.598], [3.166, 1.264, 7.723], [1.465, 8.93, 7.363], [0.586, 3.254, 11.048], [3.522, 7.746, 11.317], [2.218, 7.992, 5.038], [10.146, 1.474, 12.517], [6.646, 2.483, 11.879], [8.254, 5.712, 6.003], [1.462, 0.996, 9.657], [6.946, 0.243, 6.94], [0.236, 3.032, 12.619], [9.81, 8.139, 22.366], [2.806, 1.642, 20.797], [8.055, 4.046, 22.793], [8.059, 0.232, 21.278], [9.805, 1.644, 20.794], [4.557, 0.232, 21.281], [4.709, 4.296, 17.232], [6.212, 0.012, 17.187], [2.807, 6.89, 20.781], [1.058, 9.284, 22.798], [10.16, 8.683, 17.425], [8.061, 9.288, 22.798], [9.809, 4.362, 20.978], [6.309, 8.141, 22.37], [6.307, 9.616, 20.988], [1.06, 5.477, 21.261], [6.264, 5.707, 17.066], [8.517, 2.175, 14.591], [4.555, 9.287, 22.803], [3.446, 9.18, 15.49], [9.813, 6.89, 20.778], [2.809, 2.895, 22.379], [6.308, 2.898, 22.374], [8.056, 1.602, 22.75], [2.678, 1.666, 18.693], [9.807, 2.896, 22.376], [9.81, 9.616, 20.982], [8.056, 0.621, 19.039], [4.243, 9.655, 17.226], [8.044, 4.58, 17.172], [4.56, 1.6, 22.754], [4.23, 3.377, 15.61], [6.313, 6.857, 18.72], [1.058, 0.231, 21.276], [10.003, 1.698, 18.565], [1.04, 6.16, 19.065], [1.058, 6.841, 22.736], [9.742, 7.054, 18.546], [1.059, 4.04, 22.794], [9.4, 0.385, 14.675], [2.422, 8.565, 17.827], [7.85, 8.179, 18.508], [6.308, 4.363, 20.973], [8.061, 6.848, 22.732], [6.304, 1.643, 20.794], [2.81, 4.36, 20.98], [2.954, 6.816, 18.614], [8.059, 5.481, 21.259], [4.806, 8.039, 18.296], [4.56, 4.044, 22.794], [8.062, 5.678, 19.089], [2.808, 8.139, 22.368], [1.2, 2.768, 18.032], [8.243, 9.757, 17.333], [1.054, 1.597, 22.751], [4.637, 5.62, 19.191], [1.033, 7.274, 15.052], [1.405, 3.192, 13.662], [6.31, 6.893, 20.78], [6.991, 3.631, 12.941], [6.57, 3.105, 17.444], [1.06, 0.473, 19.221], [9.478, 0.793, 16.798], [9.498, 6.019, 16.9], [4.562, 6.847, 22.732], [3.006, 0.724, 17.011], [6.126, 1.541, 18.606], [2.808, 9.615, 20.985], [9.13, 3.369, 18.215], [4.496, 0.336, 19.145], [4.559, 5.479, 21.259], [1.488, 8.833, 16.029], [8.093, 4.742, 15.096], [4.35, 4.467, 13.875], [0.781, -0.113, 14.907], [3.111, 5.578, 17.101], [4.354, 2.853, 18.598], [2.81, 1.55, 14.77], [9.208, 7.083, 14.283], [9.523, 4.693, 8.715], [8.29, 9.371, 15.357], [0.918, 4.658, 16.877], [1.522, 9.427, 12.529], [6.796, 8.945, 12.556], [1.726, 5.348, 14.324]]}, "run_times": ["melt and quench of 2 cells with the learned potential PET-MAD, 64 runs (157 atoms): 2,708 to 5,599 s each on 4 vCPUs (AMD EPYC, Intel Xeon).", "r²SCAN relaxation, 125 runs (157 atoms): 108 to 845 s each on 16 vCPUs (AMD EPYC, Intel Xeon).", "HSE06 single point, 4 runs (157 atoms): 424 to 968 s each on 16 vCPUs (AMD EPYC, Intel Xeon)."]}